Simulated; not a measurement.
{"formula": "MgZnS2", "space_group": "I-42d", "property": "band gap", "method": {"name": "HSE06, without phonons or spin–orbit coupling, but for the values that name the coupling", "program": "dft", "known_error": "In our tests on 150 semiconductors to which it gave 1 to 4 eV, HSE06 missed the measured gap by 0.3 eV on average, and was up to about 1 eV too narrow in ionic ones."}, "values": {"band_gap_eV": 3.94, "gap_type": "direct", "valence_top_at": "Γ", "conduction_bottom_at": "Γ", "least_direct_gap_eV": 3.94, "band_gap_with_spin_orbit_eV": 3.92}, "structure": {"cell": {"a": 5.538, "c": 11.008}, "sites": [["Mg", "4a", 0, 0, 0], ["Zn", "4b", 0, 0, 0.5], ["S", "8d", 0.2652, 0.25, 0.125]], "relaxed_in": "r²SCAN", "starting_structure": "a calculated one from the Alexandria database"}, "ground_state": {"method": "r²SCAN", "program": "dft", "energy_above_hull_meV_per_atom": 27, "band_gap_eV": 3.39, "magnetic_order": "none"}, "notes_on_the_results": {"notes": ["The gap with spin–orbit coupling is HSE06's, less the 0.02 eV that the coupling takes from the gap in r²SCAN on this structure."]}, "run_times": {"this_property": ["HSE06 single point with band energies (8 atoms, 32 k-points, bands at 1 k-point): 8 s on 16 vCPUs (AMD EPYC).", "r²SCAN+SOC single point with band energies (8 atoms, 75 k-points, with a search for the band edges over many further k-points): 14 s on 16 vCPUs (AMD EPYC).", "Together these used 5.9 vCPU-minutes.", "Of these, the runs added for a study of the band edges with spin–orbit coupling (methods run: r²SCAN+SOC) used 3.7 vCPU-minutes.", "A calculation may also rest on runs that weren't added for it."]}}